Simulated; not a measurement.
{"formula": "Na2Ba6Ru2V2O17", "space_group": "P6_3/mmc", "property": "electric field gradients and quadrupole couplings", "method": {"name": "r²SCAN", "program": "dft", "known_error": "In our tests on 74 crystals, none a known magnet or with a U, 83 quadrupole couplings lay typically 10% from the measured ones, but small ones can be far off, and in four salts with nearly degenerate d orbitals Fe's Mössbauer splittings were mostly 1.6 to 3 times too large."}, "notes": ["The gradients are for atoms at rest. Vzz is the tensor's principal value of largest size. A coupling is the size of eQVzz/h, for the isotope's tabulated quadrupole moment Q (Stone, IAEA, INDC(NDS)-0833, 2021). A site's number counts its element's sites in the structure's order.", "The gradients are those of the magnetic state, whose order, uneven filling of the orbitals or slight distortion can give a site a gradient or an asymmetry that the structure's symmetry forbids. Where it makes a site's atoms differ, the largest is given. An NQR line leaves out the hyperfine field of that order, which would split it.", "The remaining notes are on the crystal's structure and ground state.", "r²SCAN can choose the wrong magnetic order, or give one to a crystal that really has none."], "caution": "The crystal's structure or ground state is in some doubt; see the notes after the results.", "structure": {"cell": {"a": 5.848, "c": 29.7}, "sites": [["Na", "4e", 0, 0, 0.1244], ["Ba", "2a", 0, 0, 0], ["Ba", "2b", 0, 0, 0.25], ["Ba", "4f", "1/3", "2/3", 0.0929], ["Ba", "4f", "1/3", "2/3", 0.6793], ["Ru", "4f", "1/3", "2/3", 0.2047], ["V", "4f", "1/3", "2/3", 0.5524], ["O", "4f", "1/3", "2/3", 0.0046], ["O", "6h", 0.4874, 0.9748, 0.25], ["O", "12k", 0.1753, 0.3506, 0.5731], ["O", "12k", 0.1776, 0.3552, 0.1704]], "relaxed_in": "r²SCAN", "starting_structure": "a calculated one from the Materials Project"}, "values": {"sites": {"Na": {"Vzz_1e21_V_per_m2": -0.62, "asymmetry": 0.01, "Vzz_axis": "along c", "isotope": "23Na", "quadrupole_coupling_size_MHz": 1.55, "highest_NQR_line_MHz": 0.774}, "Ba1": {"Vzz_1e21_V_per_m2": -17.6, "asymmetry": 0.0, "isotope": "137Ba", "quadrupole_coupling_size_MHz": 101, "highest_NQR_line_MHz": 50.3}, "Ba2": {"Vzz_1e21_V_per_m2": 1.86, "asymmetry": 0.07, "isotope": "137Ba", "quadrupole_coupling_size_MHz": 10.6, "highest_NQR_line_MHz": 5.31}, "Ba3": {"Vzz_1e21_V_per_m2": -13.0, "asymmetry": 0.0, "isotope": "137Ba", "quadrupole_coupling_size_MHz": 74.1, "highest_NQR_line_MHz": 37.1}, "Ba4": {"Vzz_1e21_V_per_m2": 8.89, "asymmetry": 0.01, "isotope": "137Ba", "quadrupole_coupling_size_MHz": 50.8, "highest_NQR_line_MHz": 25.4}, "Ru": {"Vzz_1e21_V_per_m2": -1.39, "asymmetry": 0.04, "isotope": "101Ru", "quadrupole_coupling_size_MHz": 15.5, "highest_NQR_line_MHz": 4.65}, "V": {"Vzz_1e21_V_per_m2": -1.79, "asymmetry": 0.0, "isotope": "51V", "quadrupole_coupling_size_MHz": 2.25, "highest_NQR_line_MHz": 0.482}, "O1": {"Vzz_1e21_V_per_m2": 0.36, "asymmetry": 0.02, "isotope": "17O", "quadrupole_coupling_size_MHz": 0.224, "highest_NQR_line_MHz": 0.067}, "O2": {"Vzz_1e21_V_per_m2": -5.21, "asymmetry": 0.07, "isotope": "17O", "quadrupole_coupling_size_MHz": 3.22, "highest_NQR_line_MHz": 0.966}, "O3": {"Vzz_1e21_V_per_m2": -0.73, "asymmetry": 0.73, "isotope": "17O", "quadrupole_coupling_size_MHz": 0.454, "highest_NQR_line_MHz": 0.126}, "O4": {"Vzz_1e21_V_per_m2": 5.96, "asymmetry": 0.12, "isotope": "17O", "quadrupole_coupling_size_MHz": 3.69, "highest_NQR_line_MHz": 1.1}}}, "ground_state": {"method": "r²SCAN", "program": "dft", "energy_above_hull_meV_per_atom": 0, "magnetic_order": "antiferromagnetic"}, "notes_on_the_results": {"notes": ["Among the atoms of Na, Vzz lies along 2 different directions.", "The remaining notes are on the crystal's structure and ground state.", "Without a U, the gap in r²SCAN of a compound with moments on an open d shell can be several times too narrow.", "The ground state leaves out spin–orbit coupling, which is strong on Ru, and can change or remove the moments, and with them the order and any gap."]}, "run_times": {"this_property": ["r²SCAN single point with electric field gradients (116 atoms, 24 k-points, spin-polarised): 5.7 min on 16 vCPUs (AMD EPYC)."]}}